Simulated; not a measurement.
{"formula": "Gd2Rh5B4", "space_group": "Fmmm", "property": "magnetic ground state among collinear orders", "method": {"name": "r²SCAN", "program": "dft", "known_error": "On compounds whose moments are Gd's in our tests, it told rightly whether a magnet has a net moment or is an antiferromagnet in 74 of 88, and gave a net moment to 14 of the 68 antiferromagnets. Its competing phases and elements may have used any of our builds. Put on one zero, their energies agreed within 0.13 meV per atom in nine of ten, but about one magnetic run in fifty ended in another state."}, "notes": ["The moments are spins alone, and a site's is that within a sphere whose radius is about 0.4 of its atom's shortest bond.", "A label such as Rh2 counts that element's sites, in the structure's order.", "The polarisation is averaged over about 0.1 eV.", "r²SCAN can choose the wrong magnetic order in a metal."], "caution": "Some of these results are doubtful; see the notes after them.", "values": {"magnetic_order": "ferromagnetic", "kind_of_order_is_decided_in_this_method": true, "net_moment_μB_per_formula_unit": 14.61, "magnetisation_T": 1.14, "site_moments_μB": {"Gd": 7.12, "Rh2": -0.05}, "spin_polarisation_at_fermi_level_percent": 37, "list_of_orders": [{"order": "parallel spins", "energy_meV_per_magnetic_atom": 0}, {"order": "spins opposed in all of the Gd–Gd pairs at 3.24 Å, none at 3.63 Å and none at 5.44 Å", "energy_meV_per_magnetic_atom": 8.9}, {"order": "spins opposed in none of the Gd–Gd pairs at 3.24 Å, none at 3.63 Å and 1/4 at 5.44 Å", "energy_meV_per_magnetic_atom": 11.7}, {"order": "spins opposed in none of the Gd–Gd pairs at 3.24 Å, none at 3.63 Å and half at 5.44 Å", "energy_meV_per_magnetic_atom": 21}]}, "structure": {"cell": {"a": 5.444, "b": 9.757, "c": 11.285}, "sites": [["Gd", "8i", 0, 0, 0.3566], ["Rh", "4a", 0, 0, 0], ["Rh", "8e", 0.25, 0.25, 0], ["Rh", "8f", 0.25, 0.25, 0.25], ["B", "16m", 0, 0.1574, 0.132]], "relaxed_in": "r²SCAN", "starting_structure": "a calculated one, made by putting other elements into a structure from the Materials Project or the Crystallography Open Database and relaxing it with the learned potential PET-OMat"}, "ground_state": {"method": "r²SCAN", "program": "dft", "energy_above_hull_meV_per_atom": 0}, "notes_on_the_results": {"notes": ["By their coarse meshes of k-points, the list's energies can be several meV off.", "This is the lowest state found from 11 collinear starts. The list's distances and energies, per Gd, are from rougher runs with fewer k-points, on the structure relaxed from parallel spins. With the full k-points, and relaxed only where that promised a gain, the best other state lies 12.8 meV per Gd higher. The list leaves out further states, from +24 up."]}}